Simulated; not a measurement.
{"formula": "Zr4ZnC3", "space_group": "P6_3/mmc", "property": "electric field gradients and quadrupole couplings", "method": {"name": "r²SCAN", "program": "dft", "known_error": "In our tests on 74 crystals, 83 quadrupole couplings of various elements lay typically 10% from the measured ones, and within 25% four times in five, though small ones can be far off."}, "notes": ["The gradients are for atoms at rest. Vzz is the tensor's principal value of largest size. A coupling is the size of eQVzz/h, for the isotope's tabulated quadrupole moment Q (Stone, IAEA, INDC(NDS)-0833, 2021). A site's number counts its element's sites in the structure's order."], "caution": "Some of these results are doubtful; see the notes after them.", "values": {"sites": {"Zr1": {"Vzz_1e21_V_per_m2": 6.11, "asymmetry": 0.0, "isotope": "91Zr", "quadrupole_coupling_size_MHz": 26.0, "highest_NQR_line_MHz": 7.8}, "Zr2": {"Vzz_1e21_V_per_m2": -0.18, "asymmetry": 0.0, "isotope": "91Zr", "quadrupole_coupling_size_MHz": 0.784, "highest_NQR_line_MHz": 0.235}, "Zn": {"Vzz_1e21_V_per_m2": -11.6, "asymmetry": 0.0, "Vzz_axis": "along c", "isotope": "67Zn", "quadrupole_coupling_size_MHz": 34.1, "highest_NQR_line_MHz": 10.2}, "C1": {"Vzz_1e21_V_per_m2": 0.52, "asymmetry": 0.0}, "C2": {"Vzz_1e21_V_per_m2": 0.36, "asymmetry": 0.0}}}, "structure": {"cell": {"a": 3.34, "c": 25.065}, "sites": [["Zr", "4e", 0, 0, 0.158], ["Zr", "4f", "1/3", "2/3", 0.0525], ["Zn", "2c", "1/3", "2/3", 0.25], ["C", "2a", 0, 0, 0], ["C", "4f", "1/3", "2/3", 0.6112]], "relaxed_in": "r²SCAN", "starting_structure": "a calculated one from the Open Quantum Materials Database"}, "ground_state": {"method": "r²SCAN", "program": "dft", "energy_above_hull_meV_per_atom": 51, "magnetic_order": "none"}, "notes_on_the_results": {"notes": ["At Zr1, Zr2, C1 and C2, a coarser mesh of k-points may change the gradient by up to a quarter, or by 0.04 × 10²¹ V/m² where it is small."]}, "run_times": {"this_property": ["r²SCAN single point with electric field gradients (16 atoms, 1,083 k-points): 12 s on 16 vCPUs (AMD EPYC).", "r²SCAN single point with electric field gradients (16 atoms, 450 k-points): 22 s on 4 vCPUs (AMD EPYC).", "Together these used 4.7 vCPU-minutes."]}}